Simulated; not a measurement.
{"molecule": "Ta(NtBu)(NMe2)2", "what": "How (tert-butylimido)bis(dimethylamido)tantalum ionises, takes up an electron and breaks into ions, in the gas", "formula": "C8H21N3Ta", "ligands": {"NtBu": "tert-butylimido", "NMe2": "dimethylamido"}, "about": "Each species is calculated as one molecule in vacuum, in its lowest form found. Molecules are chosen to fill series, and some have never been made.", "series": ["The ions of M(NtBu)(NMe2)2, in the gas", "The ions of Ta(NtBu)X2, in the gas", "The ions of Ta(NtBu)(NMe2)ₙ, in the gas", "Ions by the loss of NtBu from M(NtBu)(NMe2)2, in the gas", "Ions by the loss of NtBu from Ta(NtBu)X2, in the gas", "Ions by the loss of NtBu from Ta(NtBu)(NMe2)ₙ, in the gas", "Ions by the loss of NMe2 from M(NtBu)(NMe2)2, in the gas", "Ions by the loss of X from Ta(NtBu)X2, in the gas", "Ions by the loss of NMe2 from Ta(NtBu)(NMe2)ₙ, in the gas"], "method": {"program": "PySCF 2.15.1, with density fitting. Our own code converges most of its orbitals, by direct minimisation, moves the atoms, and does some of its sums in a faster order.", "structures": "Relaxed in ωB97X-D3(BJ) and def2-TZVP (def2-SVP on C and H past 12 atoms), with core potentials beyond Kr, and with diffuse s and p functions for an anion. Differences of its forces gave the harmonic vibrations. Hirshfeld's charges and spins rest on spherical, spin-restricted Hartree–Fock atoms in their ground configurations, with fractional fillings.", "search": "A neutral's shapes, conformers and spins were searched with the learned potential OrbMol-v2, and then with DFT. Each ion was relaxed in its likely spins, first in def2-SVP, from the neutral's structure, from forms that the potential proposed and, with up to 8 atoms, from stretched and bent ones. NMe2⁺ also started with a hydrogen moved on to the radical's N, O or S. An ion is given in the lowest form that any start reached, even if its bonds changed. Other isomers weren't searched for, and may lie lower.", "energies": "Differences of single points on those structures, with all electrons and scalar relativity (X2C), in x2c-TZVPPall with diffuse s, p and d functions (on H, x2c-TZVPall with a diffuse s). Each electronic state is the lowest found in ωB97X-D3(BJ), and the other methods start from it. Open shells are unrestricted, and so is a singlet where that was found to lower it. The main method is ωB97M-V, whose VV10 term is added after convergence, and B2GP-PLYP is a double hybrid. Each species has the spin that is lowest in ωB97M-V, unless all three other functionals put another lower. PBE0, and r²SCAN more so, tend to spread a hole or an extra electron too widely, which makes such ions too stable. An anion counts only if it holds its electron, in ωB97M-V and at its own structure, since the energy of one that doesn't depends on the basis.", "shared_terms": "Every method's value includes the same spin–orbit shift, from two-component X2C with Boettger's screening, in a split-valence basis, with 30% exact and 70% non-collinear Slater exchange, whose spin part is scaled where a transition metal's spin would otherwise change. In tests that scaling itself lowered a state by up to 0.14 eV (2% of an ionisation energy), and which states had it isn't recorded. The shift can also miss much of a degenerate level's lowering, which matters most in small radicals of heavy metals. Adiabatic values and thresholds are for 0 K, with the same unscaled zero-point energies. Vertical ones have none. An affinity is positive where the anion lies below the neutral.", "neutrals_whose_search_was_refined_in_PBE0-D3(BJ)_in_dft": ["Ta(NtBu)(NMe2)2", "Ta(NMe2)2", "Ta(NtBu)(NMe2)", "NMe2"]}, "checks_against_measurements": ["On 24 measured vertical ionisation energies of transition metals' compounds (d⁰ and d¹⁰ halides and oxides, metallocenes and two carbonyls), ωB97M-V is off by a mean of 0.22 eV (2.3%), which passes the limit of 5% that was set beforehand, as do its trends. It had no case like this one, so this counts as unchecked.", "On 23 measured adiabatic ionisation energies of transition metals' compounds (small oxides, carbonyls, Cp compounds and three monofluorides), ωB97M-V is off by a mean of 0.22 eV (2.9%), which passes the limit of 5% that was set beforehand, as do its trends. It had no case like this one, so this counts as unchecked.", "On 36 measured adiabatic electron affinities of transition metals' compounds (mostly oxides and carbonyls, with only two halides), ωB97M-V is off by a mean of 0.20 eV (9.8%), which passes the limit of 12% that was set beforehand, as do its trends. It had no case like this one, so this counts as unchecked.", "On 14 measured vertical detachment energies (two thirds of them of metal halides' closed-shell anions), ωB97M-V is off by a mean of 0.13 eV (2.7%), but that is too few to judge. It gave no value for 1 more. Its mean signed error is -2.0%, and its largest is 0.22 eV. Its differences between related molecules are 17% off, and 5 of the 5 that are clearly not zero have the right sign. The other methods' mean errors are PBE0-D3(BJ) 11.1% on 14, r²SCAN-D4 15.0% on 14, B2GP-PLYP-D3(BJ) 5.4% on 14, CCSD(T) 1.2% on 14.", "On 16 measured thresholds of dissociative ionisation (of halomethanes, three hydrides and three carbonyls), ωB97M-V is off by a mean of 0.25 eV (2.1%), which passes the limit of 3% that was set beforehand, as do its trends. It had no case like this one, so this counts as unchecked.", "Vertical affinities and the other thresholds have no check of their own."], "check_of_the_search": "120 of these molecules, of up to 25 atoms, were drawn at random and calculated again from other starts, with twice the search. Of 63 main-group ones, 59 kept their ionisation energies and adiabatic affinity within 0.05 eV (about 0.5% of an ionisation energy), and in 1 a value changed by over 0.2 eV or only one search found the ion. Of 57 with a transition metal, 54 kept their ionisation energies and adiabatic affinity within 0.05 eV (about 0.5% of an ionisation energy), and in none a value changed by over 0.2 eV or only one search found the ion.", "check_in_a_second_code": "Psi4 1.11 repeated ωB97M-V's single points for 56 small molecules drawn at random, from its own first guess and with no search for the electronic state. Of 99 adiabatic ionisation energies and affinities, 88 agree within 0.02 eV (about 0.2% of an ionisation energy, or 1% of an affinity), and 9 differ by over 0.1 eV. In 8 of those Psi4's total energies are the higher, as they would be if it stopped in a higher state. The median difference is 0.3 meV. ", "doubts": ["Some of these results are doubtful; see the notes after them."], "ionisation": {"vertical_ionisation_energy": {"eV": {"ωB97M-V": 6.43, "PBE0-D3(BJ)": 6.39, "r²SCAN-D4": 6.44, "B2GP-PLYP-D3(BJ)": 6.25}, "agreement": "They agree on its sign, and span 0.19 eV (3% of ωB97M-V's).", "of_which_eV": {"spin–orbit": 0.0}}, "adiabatic_ionisation_energy": {"eV": {"ωB97M-V": 5.95, "PBE0-D3(BJ)": 5.83, "r²SCAN-D4": 5.83, "B2GP-PLYP-D3(BJ)": 5.67}, "agreement": "They agree on its sign, and span 0.28 eV (5% of ωB97M-V's).", "of_which_eV": {"zero-point": 0.07, "spin–orbit": -0.04}}, "the_ion's_relaxation_from_the_neutral's_structure_in_ωB97M-V_eV": -0.51, "the_orbital_that_is_emptied_in_ωB97M-V": {"percent_on": {"Ta 5d": 67, "Ta 6s": 30}, "rms_radius_Å": 1.6, "without_that_electron_it_is_a": "singlet"}}, "attachment": {"vertical_electron_affinity": {"eV": {"ωB97M-V": 0.44, "PBE0-D3(BJ)": 0.35, "r²SCAN-D4": 0.35, "B2GP-PLYP-D3(BJ)": 0.47}, "agreement": "They agree on its sign, and span 0.12 eV (27% of ωB97M-V's).", "of_which_eV": {"spin–orbit": 0.01}}, "adiabatic_electron_affinity": {"eV": {"ωB97M-V": 0.52, "PBE0-D3(BJ)": 0.43, "r²SCAN-D4": 0.43, "B2GP-PLYP-D3(BJ)": 0.54}, "agreement": "They agree on its sign, and span 0.11 eV (21% of ωB97M-V's).", "of_which_eV": {"zero-point": 0.08, "spin–orbit": 0.0}}, "anion's_vertical_detachment_energy": {"eV": {"ωB97M-V": 0.54, "PBE0-D3(BJ)": 0.44, "r²SCAN-D4": 0.43, "B2GP-PLYP-D3(BJ)": 0.55}, "agreement": "They agree on its sign, and span 0.12 eV (22% of ωB97M-V's).", "of_which_eV": {"spin–orbit": 0.01}}, "the_ion's_relaxation_from_the_neutral's_structure_in_ωB97M-V_eV": -0.01, "the_extra_electron's_orbital_in_the_relaxed_anion_in_ωB97M-V": {"percent_on": {"Ta 5d": 58, "Ta 6s": 35}, "rms_radius_Å": 2.0, "without_that_electron_it_is_a": "doublet"}}, "breaking": {"a_threshold_is": "The least energy that an electron has to bring, for two parts at rest in their lowest forms. An ion can appear later than that, since no barrier or rate of breaking is calculated, and attachment happens only at the molecule's resonances, which aren't calculated either. A negative threshold means that the step gives out energy. To break a bond into neutrals or an ion pair, an electron usually has to excite the molecule first, which can take several eV more than the energy given. Only the breaks that are listed were calculated, and another, such as one within a ligand or the loss of H2 or HX, may need less.", "breaks": [{"parts": [{"species": "Ta(NMe2)2", "name": "bis(dimethylamido)tantalum", "spins": {"Ta(NMe2)2": "doublet", "Ta(NMe2)2⁺": "singlet", "Ta(NMe2)2⁻": "triplet"}, "in_ωB97M-V_eV": {"adiabatic ionisation energy": 5.77, "adiabatic electron affinity": 0.1}}, {"species": "NtBu", "name": "tert-butylnitrene", "spins": {"NtBu": "triplet", "NtBu⁺": "doublet", "NtBu⁻": "doublet"}, "in_ωB97M-V_eV": {"adiabatic ionisation energy, to NtBu⁺ (rearranged)": 6.0, "adiabatic electron affinity": 0.28}, "notes": ["NtBu⁺ has 1 stretched or broken C–C bond (2.60 Å) and 1 new C–N contact at a bonding distance (1.42 Å)."]}], "thresholds": [{"bond dissociation energy at 0 K": "Ta(NtBu)(NMe2)2 → Ta(NMe2)2 + NtBu", "eV": {"ωB97M-V": 5.82, "PBE0-D3(BJ)": 5.9, "r²SCAN-D4": 6.0, "B2GP-PLYP-D3(BJ)": 6.16}, "agreement": "They agree on its sign, and span 0.34 eV (6% of ωB97M-V's).", "of_which_eV": {"zero-point": -0.1, "spin–orbit": -0.08}}, {"dissociative ionisation": "e⁻ + Ta(NtBu)(NMe2)2 → Ta(NMe2)2⁺ + NtBu + 2 e⁻", "eV": {"ωB97M-V": 11.59, "PBE0-D3(BJ)": 11.49, "r²SCAN-D4": 11.46, "B2GP-PLYP-D3(BJ)": 11.87}, "agreement": "They agree on its sign, and span 0.41 eV (4% of ωB97M-V's).", "of_which_eV": {"zero-point": -0.08, "spin–orbit": 0.0}, "dissociation_energy_of_Ta(NtBu)(NMe2)2⁺_into_these_in_ωB97M-V_eV": 5.65}, {"dissociative ionisation": "e⁻ + Ta(NtBu)(NMe2)2 → Ta(NMe2)2 + NtBu⁺ (rearranged) + 2 e⁻", "eV": {"ωB97M-V": 11.82, "PBE0-D3(BJ)": 11.82, "r²SCAN-D4": 11.9, "B2GP-PLYP-D3(BJ)": 12.17}, "agreement": "They agree on its sign, and span 0.35 eV (3% of ωB97M-V's).", "of_which_eV": {"zero-point": -0.1, "spin–orbit": -0.08}, "dissociation_energy_of_Ta(NtBu)(NMe2)2⁺_into_these_in_ωB97M-V_eV": 5.88}, {"dissociative attachment": "e⁻ + Ta(NtBu)(NMe2)2 → Ta(NMe2)2⁻ + NtBu", "eV": {"ωB97M-V": 5.73, "PBE0-D3(BJ)": 5.77, "r²SCAN-D4": 5.85, "B2GP-PLYP-D3(BJ)": 6.21}, "agreement": "They agree on its sign, and span 0.48 eV (8% of ωB97M-V's).", "of_which_eV": {"zero-point": -0.18, "spin–orbit": 0.01}, "dissociation_energy_of_Ta(NtBu)(NMe2)2⁻_into_these_in_ωB97M-V_eV": 6.24}, {"dissociative attachment": "e⁻ + Ta(NtBu)(NMe2)2 → Ta(NMe2)2 + NtBu⁻", "eV": {"ωB97M-V": 5.54, "PBE0-D3(BJ)": 5.7, "r²SCAN-D4": 5.72, "B2GP-PLYP-D3(BJ)": 5.92}, "agreement": "They agree on its sign, and span 0.38 eV (7% of ωB97M-V's).", "of_which_eV": {"zero-point": -0.19, "spin–orbit": -0.08}, "dissociation_energy_of_Ta(NtBu)(NMe2)2⁻_into_these_in_ωB97M-V_eV": 6.06}, {"ion pair": "e⁻ + Ta(NtBu)(NMe2)2 → Ta(NMe2)2⁺ + NtBu⁻ + e⁻", "eV": {"ωB97M-V": 11.32, "PBE0-D3(BJ)": 11.29, "r²SCAN-D4": 11.17, "B2GP-PLYP-D3(BJ)": 11.63}, "agreement": "They agree on its sign, and span 0.46 eV (4% of ωB97M-V's).", "of_which_eV": {"zero-point": -0.16, "spin–orbit": 0.0}}]}, {"parts": [{"species": "Ta(NtBu)(NMe2)", "name": "(tert-butylimido)(dimethylamido)tantalum", "spins": {"Ta(NtBu)(NMe2)": "singlet", "Ta(NtBu)(NMe2)⁺": "doublet", "Ta(NtBu)(NMe2)⁻": "doublet"}, "in_ωB97M-V_eV": {"adiabatic ionisation energy": 6.11, "adiabatic electron affinity": 0.67}}, {"species": "NMe2", "name": "dimethylaminyl radical", "spins": {"NMe2": "doublet", "NMe2⁺": "singlet", "NMe2⁻": "singlet"}, "in_ωB97M-V_eV": {"adiabatic ionisation energy, to NMe2⁺ (rearranged)": 5.76, "adiabatic electron affinity": 0.47}, "notes": ["NMe2⁺ has 1 stretched or broken C–H bond (1.97 Å) and 1 new N–H contact at a bonding distance (1.02 Å).", "In the search's def2-SVP, the lowest form with the neutral's bonds is a triplet 3.2 eV higher, which may not be a minimum."]}], "thresholds": [{"bond dissociation energy at 0 K": "Ta(NtBu)(NMe2)2 → Ta(NtBu)(NMe2) + NMe2", "eV": {"ωB97M-V": 3.93, "PBE0-D3(BJ)": 3.93, "r²SCAN-D4": 3.93, "B2GP-PLYP-D3(BJ)": 3.96}, "agreement": "They agree on its sign, and span 0.03 eV (1% of ωB97M-V's).", "of_which_eV": {"zero-point": -0.11, "spin–orbit": -0.07}}, {"dissociative ionisation": "e⁻ + Ta(NtBu)(NMe2)2 → Ta(NtBu)(NMe2)⁺ + NMe2 + 2 e⁻", "eV": {"ωB97M-V": 10.05, "PBE0-D3(BJ)": 9.8, "r²SCAN-D4": 9.73, "B2GP-PLYP-D3(BJ)": 9.89}, "agreement": "They agree on its sign, and span 0.32 eV (3% of ωB97M-V's).", "of_which_eV": {"zero-point": -0.08, "spin–orbit": 0.01}, "dissociation_energy_of_Ta(NtBu)(NMe2)2⁺_into_these_in_ωB97M-V_eV": 4.1}, {"dissociative ionisation": "e⁻ + Ta(NtBu)(NMe2)2 → Ta(NtBu)(NMe2) + NMe2⁺ (rearranged) + 2 e⁻", "eV": {"ωB97M-V": 9.69, "PBE0-D3(BJ)": 9.82, "r²SCAN-D4": 9.92, "B2GP-PLYP-D3(BJ)": 9.69}, "agreement": "They agree on its sign, and span 0.23 eV (2% of ωB97M-V's).", "of_which_eV": {"zero-point": 0.04, "spin–orbit": -0.07}, "dissociation_energy_of_Ta(NtBu)(NMe2)2⁺_into_these_in_ωB97M-V_eV": 3.74}, {"dissociative attachment": "e⁻ + Ta(NtBu)(NMe2)2 → Ta(NtBu)(NMe2)⁻ + NMe2", "eV": {"ωB97M-V": 3.26, "PBE0-D3(BJ)": 3.36, "r²SCAN-D4": 3.37, "B2GP-PLYP-D3(BJ)": 3.48}, "agreement": "They agree on its sign, and span 0.22 eV (7% of ωB97M-V's).", "of_which_eV": {"zero-point": -0.18, "spin–orbit": -0.12}, "dissociation_energy_of_Ta(NtBu)(NMe2)2⁻_into_these_in_ωB97M-V_eV": 3.78}, {"dissociative attachment": "e⁻ + Ta(NtBu)(NMe2)2 → Ta(NtBu)(NMe2) + NMe2⁻", "eV": {"ωB97M-V": 3.46, "PBE0-D3(BJ)": 3.54, "r²SCAN-D4": 3.53, "B2GP-PLYP-D3(BJ)": 3.5}, "agreement": "They agree on its sign, and span 0.08 eV (2% of ωB97M-V's).", "of_which_eV": {"zero-point": -0.19, "spin–orbit": -0.07}, "dissociation_energy_of_Ta(NtBu)(NMe2)2⁻_into_these_in_ωB97M-V_eV": 3.98}, {"ion pair": "e⁻ + Ta(NtBu)(NMe2)2 → Ta(NtBu)(NMe2)⁻ + NMe2⁺ (rearranged) + e⁻", "eV": {"ωB97M-V": 9.02, "PBE0-D3(BJ)": 9.25, "r²SCAN-D4": 9.36, "B2GP-PLYP-D3(BJ)": 9.21}, "agreement": "They agree on its sign, and span 0.34 eV (4% of ωB97M-V's).", "of_which_eV": {"zero-point": -0.03, "spin–orbit": -0.12}}]}], "notes": ["In ωB97M-V the lowest dissociative ionisation here is e⁻ + Ta(NtBu)(NMe2)2 → Ta(NtBu)(NMe2) + NMe2⁺ (rearranged) + 2 e⁻, at 9.69 eV. Another is lower in PBE0-D3(BJ) and r²SCAN-D4.", "Of the thresholds given, the lowest whose ion keeps its own bonds is e⁻ + Ta(NtBu)(NMe2)2 → Ta(NtBu)(NMe2)⁺ + NMe2 + 2 e⁻, at 10.05 eV.", "In ωB97M-V the lowest dissociative attachment here is e⁻ + Ta(NtBu)(NMe2)2 → Ta(NtBu)(NMe2)⁻ + NMe2, at 3.26 eV. It's the lowest in the other methods too."]}, "structures": [{"species": "Ta(NtBu)(NMe2)2", "spin": "doublet", "⟨S²⟩_in_ωB97M-V": 0.76, "in_ωB97X-D3(BJ)": {"parts": [{"part": "Ta", "count": 1, "Hirshfeld_charge_e": 0.54, "Hirshfeld_spin": 0.98}, {"part": "NtBu", "count": 1, "distances_Å": {"Ta–N": 1.77}, "Hirshfeld_charge_e": -0.32, "Hirshfeld_spin": 0.0}, {"part": "NMe2", "count": 2, "distances_Å": {"Ta–N": 2.004}, "Hirshfeld_charge_e": -0.11, "Hirshfeld_spin": 0.01}], "angles_degrees": {"N–Ta–N": [114, 132]}, "zero_point_energy_eV": 7.922, "atoms_Å": "Ta 0.000 0.000 0.000; C -0.710 3.631 1.510; C 0.065 3.199 0.256; C 1.528 3.658 0.361; C -0.585 3.809 -0.996; N 0.034 1.764 0.143; H -0.257 3.183 2.409; H -1.756 3.294 1.445; H -0.704 4.727 1.627; H 2.091 3.343 -0.531; H 1.595 4.755 0.450; H 2.006 3.204 1.244; H -1.627 3.465 -1.089; H -0.040 3.496 -1.900; H -0.581 4.911 -0.948; C -1.170 -2.359 1.495; N -1.037 -0.913 1.451; C -1.730 -0.270 2.555; H -0.639 -2.834 0.652; H -2.229 -2.673 1.434; H -0.747 -2.780 2.427; H -1.331 -0.610 3.530; H -1.612 0.821 2.496; H -2.812 -0.503 2.537; C 1.094 -2.124 -1.859; N 1.013 -0.700 -1.581; C 1.734 0.088 -2.567; H 2.141 -2.482 -1.851; H 0.543 -2.709 -1.104; H 0.660 -2.372 -2.846; H 2.806 -0.185 -2.590; H 1.655 1.158 -2.330; H 1.325 -0.074 -3.583"}}, {"species": "Ta(NtBu)(NMe2)2⁺", "spin": "singlet", "spins_relaxed": ["singlet", "triplet"], "starts_relaxed": {"by the learned potential": 36, "by DFT": 4}, "in_ωB97X-D3(BJ)": {"parts": [{"part": "Ta", "count": 1, "Hirshfeld_charge_e": 0.92}, {"part": "NtBu", "count": 1, "distances_Å": {"Ta–N": 1.734}, "Hirshfeld_charge_e": -0.07}, {"part": "NMe2", "count": 1, "distances_Å": {"Ta–N": 1.95}, "Hirshfeld_charge_e": 0.06}, {"part": "NMe2", "count": 1, "distances_Å": {"Ta–N": 1.937}, "Hirshfeld_charge_e": 0.09}], "angles_degrees": {"N–Ta–N": [104, 113]}, "zero_point_energy_eV": 7.994, "atoms_Å": "Ta 0.000 0.000 0.000; C 1.187 3.770 -0.407; C 0.329 3.098 0.673; C -1.053 3.758 0.751; C 1.034 3.143 2.036; N 0.151 1.699 0.312; H 0.695 3.709 -1.390; H 2.175 3.291 -0.480; H 1.338 4.832 -0.164; H -1.679 3.279 1.520; H -0.949 4.822 1.013; H -1.573 3.693 -0.217; H 2.016 2.648 1.985; H 0.431 2.643 2.808; H 1.191 4.188 2.344; C -0.761 -2.124 1.928; N -0.881 -0.703 1.592; C -1.479 0.057 2.689; H -0.330 -2.704 1.098; H -1.754 -2.549 2.144; H -0.119 -2.267 2.814; H -0.858 -0.025 3.598; H -1.572 1.114 2.415; H -2.482 -0.338 2.920; C 1.927 -2.063 -0.391; N 1.828 -0.617 -0.178; C 3.120 0.029 0.008; H 2.329 -2.587 0.492; H 0.935 -2.501 -0.623; H 2.571 -2.279 -1.259; H 3.642 -0.396 0.882; H 2.977 1.104 0.166; H 3.755 -0.120 -0.881"}}, {"species": "Ta(NtBu)(NMe2)2⁻", "spin": "singlet", "spins_relaxed": ["singlet", "triplet"], "starts_relaxed": {"by the learned potential": 64, "by DFT": 5}, "in_ωB97X-D3(BJ)": {"parts": [{"part": "Ta", "count": 1, "Hirshfeld_charge_e": 0.19}, {"part": "NtBu", "count": 1, "distances_Å": {"Ta–N": 1.792}, "Hirshfeld_charge_e": -0.54}, {"part": "NMe2", "count": 2, "distances_Å": {"Ta–N": 2.033}, "Hirshfeld_charge_e": -0.32}], "angles_degrees": {"N–Ta–N": [114, 132]}, "zero_point_energy_eV": 7.845, "atoms_Å": "Ta 0.000 0.000 0.000; C -0.726 3.652 1.498; C 0.060 3.208 0.249; C 1.518 3.693 0.371; C -0.582 3.840 -1.002; N 0.034 1.786 0.137; H -0.279 3.198 2.397; H -1.769 3.304 1.423; H -0.726 4.751 1.618; H 2.090 3.382 -0.518; H 1.579 4.793 0.468; H 1.989 3.226 1.250; H -1.617 3.479 -1.107; H -0.028 3.529 -1.902; H -0.587 4.944 -0.949; C -1.206 -2.355 1.538; N -1.054 -0.923 1.473; C -1.734 -0.262 2.562; H -0.684 -2.849 0.701; H -2.273 -2.667 1.482; H -0.786 -2.780 2.476; H -1.342 -0.587 3.551; H -1.601 0.827 2.488; H -2.825 -0.475 2.558; C 1.118 -2.120 -1.896; N 1.026 -0.710 -1.604; C 1.736 0.087 -2.575; H 2.170 -2.481 -1.894; H 0.572 -2.718 -1.146; H 0.682 -2.372 -2.888; H 2.818 -0.170 -2.608; H 1.649 1.154 -2.326; H 1.335 -0.059 -3.602"}}], "notes_on_the_results": {"doubts": ["The methods disagree on the spin of Ta(NMe2)2⁺: the triplet is lower in PBE0-D3(BJ) and r²SCAN-D4, by up to 0.04 eV. The relaxed Ta(NMe2)2⁺ is taken as the singlet in every method.", "In ωB97M-V, Ta(NMe2)2⁺ is a mixture of spins (⟨S²⟩ is 0.69, against 0.00 for a pure singlet), and no energy is corrected for that.", "In the reference determinant of B2GP-PLYP-D3(BJ), Ta(NMe2)2⁻ is a mixture of spins (⟨S²⟩ is 2.29, against 2.00 for a pure triplet), which makes B2GP-PLYP-D3(BJ) less sure."]}, "run_times": ["ωB97X-D3(BJ) relaxations of a neutral species, with its vibrations, and its single points in four functionals and with spin–orbit coupling, and its ions at that structure, its Hartree–Fock orbitals and its dipole in small fields, in PySCF, 2 runs (24 to 33 atoms): 4,287 to 5,278 s each on 16 vCPUs (AMD EPYC, Intel Xeon).", "search over the ions' shapes, conformers and spins, with the learned potential OrbMol-v2, 5 runs (9 to 33 atoms): 78 to 424 s each on 4 vCPUs (AMD EPYC).", "ωB97X-D3(BJ) relaxations of a cation, with its vibrations, and its single points in four functionals and with spin–orbit coupling, in PySCF, 2 runs (24 to 33 atoms): 1,462 to 2,882 s each on 16 vCPUs (AMD EPYC).", "ωB97X-D3(BJ) relaxations of an anion, with its vibrations, and its single points in four functionals and with spin–orbit coupling, in PySCF, 2 runs (24 to 33 atoms): 3,340 to 4,640 s each on 16 vCPUs (AMD EPYC).", "ωB97X-D3(BJ) relaxations of a neutral species, with its vibrations, and its single points in four functionals and with spin–orbit coupling, and its ions at that structure, its Hartree–Fock orbitals and its dipole in small fields, in PySCF (19 atoms): 2,994 s on 8 vCPUs (AMD EPYC).", "ωB97X-D3(BJ) relaxations of a cation, with its vibrations, and its single points in four functionals and with spin–orbit coupling, in PySCF (19 atoms): 2,533 s on 8 vCPUs (AMD EPYC).", "ωB97X-D3(BJ) relaxations of an anion, with its vibrations, and its single points in four functionals and with spin–orbit coupling, in PySCF (19 atoms): 3,852 s on 8 vCPUs (AMD EPYC).", "search over shapes, conformers and spins, with the learned potential OrbMol-v2 (14 atoms): 24 s on 4 vCPUs (AMD EPYC).", "ωB97X-D3(BJ) relaxations of a neutral species, with its vibrations, and its single points in four functionals and with spin–orbit coupling, and its ions at that structure, its Hartree–Fock orbitals and its dipole in small fields, in PySCF, 2 runs (9 to 14 atoms): 333 to 732 s each on 4 vCPUs (AMD EPYC).", "ωB97X-D3(BJ) relaxations of a cation, with its vibrations, and its single points in four functionals and with spin–orbit coupling, in PySCF, 2 runs (9 to 14 atoms): 185 to 588 s each on 4 vCPUs (AMD EPYC, Intel Xeon).", "ωB97X-D3(BJ) relaxations of an anion, with its vibrations, and its single points in four functionals and with spin–orbit coupling, in PySCF, 2 runs (9 to 14 atoms): 236 to 656 s each on 4 vCPUs (AMD EPYC)."]}